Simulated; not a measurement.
{"formula": "CrMnPd4Ga2", "space_group": "P4/mmm", "property": "optical response and colour of a metal", "method": {"name": "r²SCAN", "program": "dft", "known_error": "In our tests on 21 metals, its reflectance near 633 nm missed the measured one by 4 percentage points in the median, but by 19 to 28 in copper, TiN and AuAl₂, and in an earlier test by 38 in VN."}, "notes": ["The spectrum is that of independent particles, without local fields or spin–orbit coupling. The free electrons' damping isn't calculated, but taken as 0.1 eV. The transitions between bands are smeared by 0.1 eV, and their lifetimes, which would smooth peaks and dips, are left out.", "A reflectance is a flat surface's at normal incidence, and the colour is that of its mirror reflection in daylight. They and ε are means over polarisations. The film is free-standing and has that mean ε, and the sunlight is AM1.5G. The sphere is far smaller than the wavelength, and a value for a range is a mean over photon energy.", "These are the figures of the magnetic order that is given, and can change much with that order. The plasma energy and colour can be far off if the moments are false.", "The lowest plasmon is taken as the first energy at which ε₁ rises through zero with an ε₂ under 2, or under 5 if that zero is sharp. The strongest peak of energy loss can lie far higher. Over 8 eV ε₁ often grazes zero, so the plasmon can be many eV wide, and another zero could have counted. Its energy hasn't been tested against measurement.", "The remaining notes are on the crystal's structure and ground state.", "r²SCAN puts the magnetic metals Cr, Fe and Co too low in energy beside many of their compounds, so one that has been made can seem unstable, most of all where that element is among its competing phases.", "r²SCAN can give a metal moments that are too large, or that the real one lacks, and can choose the wrong order."], "caution": "The crystal's structure or ground state is in some doubt; see the notes after the results.", "structure": {"cell": {"a": 4.045, "c": 7.129}, "sites": [["Cr", "1a", 0, 0, 0], ["Mn", "1d", 0.5, 0.5, 0.5], ["Pd", "4i", 0, 0.5, 0.2534], ["Ga", "1b", 0, 0, 0.5], ["Ga", "1c", 0.5, 0.5, 0]], "relaxed_in": "r²SCAN", "starting_structure": "a calculated one from the Open Quantum Materials Database"}, "values": {"unscreened_plasma_energy_of_free_electrons_eV": 4.28, "least_unscreened_plasma_energy_over_polarisations_eV": 4.1, "polarisation_of_plasmon_and_onset": "along c", "lowest_plasmon_eV": 11.88, "interband_onset_eV": null, "reflectance_percent": {"450 nm": 50, "550 nm": 57, "633 nm": 56, "650 nm": 55}, "permittivity_at_633_nm": {"ε1": -0.27, "ε2": 23}, "interband_ε2": {"0.5 eV": 46, "0.75 eV": 38, "1 eV": 32, "1.25 eV": 31, "1.5 eV": 25, "2 eV": 23, "3 eV": 12, "5 eV": 7.6}, "plasmonic_quality_−ε1/ε2_at_633_nm": 0.01, "colour_CIELAB": {"L*": 80, "a*": -3, "b*": 6, "C*": 7}, "sunlight_absorbed_by_an_opaque_piece_percent": 42, "daylight_through_a_10_nm_film_percent": 22, "width_of_hyperbolic_range_eV": 0.0, "absorption_of_a_small_sphere_in_water_um2_per_um3": {"400 to 700 nm": 16, "700 to 1350 nm": 5.3}, "mean_interband_ε2_from_800_to_2500_nm": 34}, "ground_state": {"method": "r²SCAN", "program": "dft", "energy_above_hull_meV_per_atom": 25, "magnetic_order": "ferrimagnetic"}, "notes_on_the_results": {"notes": ["The free electrons' plasma energy is 4.28 eV (4.1 across c and 4.6 along c). The plasmon is given for light polarised along c, where the crystal conducts best. With the transitions between bands, the lowest plasmon lies at 11.88 eV, where that polarisation's ε₁ rises through zero and ε₂, with the free electrons' part, is 1.7.", "For light polarised along c, the ε₂ of the transitions between bands is already over 1 at 0.3 eV, the lowest energy that is looked at, so no onset is given. A clear window, in which it stays under 1 just above the plasmon, is looked for only where the plasmon lies under 5 eV.", "At 633 nm, by axis, ε is 0.82 + 21i across c and −2.5 + 26i along c. Depending on the polarisation, it reflects 54% across c and 60% along c, a contrast of 6 points.", "The absorption of a small sphere of it in water has no strong, clear peak between 0.5 and 5 eV, but rises to 60 μm² per μm³ by 5 eV. The sphere's plasmon needs ε₁ near −3.5 and a small ε₂.", "From 1.68 eV to 2.02 eV, ε₁ is negative for one polarisation and positive for another, and that is the widest of several such stretches. But to count as hyperbolic it has to be larger in size than ε₂ in both, and no such range is 0.05 eV wide. Within that stretch it comes nearest at 1.91 eV, where ε is 1.2 + 21i across c and −1.7 + 27i along c.", "The remaining notes are on the crystal's structure and ground state.", "The crystal's relaxation moved far from the starting structure."]}, "run_times": {"this_property": ["r²SCAN single point with independent-particle optics (8 atoms, 720 k-points, 180-point k-mesh for the optics, 134 bands, k·p interpolation between the k-points, spin-polarised): 3.4 min on 4 vCPUs (Intel Xeon)."]}}